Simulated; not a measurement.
{"formula": "Mg2Cr2O7", "space_group": "P-1", "property": "band gap", "method": {"name": "HSE06, without phonons or spin–orbit coupling", "program": "dft", "known_error": "In our tests on 44 magnetic insulators of 3d metals, HSE06 missed the measured gap, mostly an edge of absorption, by 0.7 eV on average, and was usually too wide."}, "notes": ["The least direct gap is taken within one spin.", "HSE06's band edges were sought on its k-mesh, at points where the ground state's bands lie at or near their edges, and where its own levels pointed to a narrower gap. So a place that symmetry doesn't fix is usually taken from those bands, and is only rough.", "HSE06 can hold up moments and open a false gap in a compound that is really a metal, as many with one d electron or a mixed valence are.", "Coordinates of k are in the reciprocal axes of the conventional cell.", "The remaining notes are on the crystal's structure and ground state.", "r²SCAN+U can choose the wrong magnetic order, or give one to a crystal that really has none."], "caution": "The crystal's structure or ground state is in some doubt; see the notes after the results.", "structure": {"cell": {"a": 4.9, "b": 5.409, "c": 10.525, "alpha": 103.39, "beta": 101.01, "gamma": 97.87}, "sites": [["Mg", "2i", 0.0089, 0.2836, 0.0814], ["Mg", "2i", 0.0768, 0.2927, 0.588], ["Cr", "2i", 0.3403, 0.3202, 0.8789], ["Cr", "2i", 0.4654, 0.1408, 0.3544], ["O", "2i", 0.1149, 0.4623, 0.7774], ["O", "2i", 0.1725, 0.0724, 0.9269], ["O", "2i", 0.2089, 0.064, 0.4316], ["O", "2i", 0.2678, 0.6325, 0.5418], ["O", "2i", 0.2874, 0.5657, 0.0378], ["O", "2i", 0.3408, 0.2512, 0.2331], ["O", "2i", 0.4098, 0.1219, 0.7049]], "relaxed_in": "r²SCAN+U (U = 1 eV on Cr)", "starting_structure": "a guess, made by putting other elements into another crystal's structure, and relaxing or resizing it with learned potentials"}, "values": {"band_gap_eV": 1.65, "gap_type": "indirect", "valence_top_at": "zone-boundary point k = (0, 0.5, 0)", "conduction_bottom_at": "zone-boundary point k = (0, 0, 0.5)", "least_direct_gap_eV": 1.81, "least_direct_gap_at": "near k = (0.08, 0.15, 0.27)", "sizes_of_the_largest_moments_within_atomic_spheres_μB": {"Cr": 1.54}}, "ground_state": {"method": "r²SCAN+U", "program": "dft", "energy_above_hull_meV_per_atom": 47, "band_gap_eV": 0.41, "magnetic_order": "ferromagnetic", "kind_of_order_is_decided_in_this_method": false}, "notes_on_the_results": {"notes": ["Both edges belong to the majority spin.", "The remaining notes are on the crystal's structure and ground state.", "The magnetic order is undecided, since the lowest states are too close to rank with confidence.", "The gap depends on the order: in r²SCAN+U and on the same k-points, another state, with opposed spins and no net moment, has a gap that is 0.06 eV wider."]}, "run_times": {"this_property": ["HSE06 single point with band energies (22 atoms, 30 k-points, bands at 7 k-points, spin-polarised): 82 s on 16 vCPUs (AMD EPYC)."]}}